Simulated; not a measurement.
{"formula": "Cs3CdIn3Br8", "space_group": "R-3m", "property": "relaxed structure and formation energy", "method": {"name": "r²SCAN+rVV10", "program": "dft"}, "notes": ["A learned potential took the relaxation's first steps, and DFT finished it. No distortion of lower symmetry was looked for, except any that an order of spins or orbitals brings, so the crystal may be unstable against one.", "The hull is built from a list of measured and predicted phases of these elements, in the same method. Most of those were relaxed by a learned potential and then loosely by DFT, which in a few left the potential's cell as it was.", "A label such as Br1 counts that element's sites, in the structure's order.", "The formation energy is relative to bcc Cs, hcp Cd, fcc In and solid Br₂.", "Our list of phases has no other structure of this formula, so none was compared.", "The gap of a halide in r²SCAN+rVV10 is typically 25 to 35% too narrow, by our tests."], "structure": {"cell": {"a": 9.914, "c": 22.078}, "sites": [["Cs", "9d", 0.5, 0, 0.5], ["Cd", "3b", 0, 0, 0.5], ["In", "9e", 0.5, 0, 0], ["Br", "6c", 0, 0, 0.2595], ["Br", "18h", 0.1331, 0.8669, 0.5745]], "relaxed_in": "r²SCAN+rVV10", "before_relaxation": {"source": "a calculated one from the Alexandria database", "space_group": "R-3m", "cell": {"a": 10.009, "c": 22.967}, "sites": [["Cs", "9d", 0.5, 0, 0.5], ["Cd", "3b", 0, 0, 0.5], ["In", "9e", 0.5, 0, 0], ["Br", "6c", 0, 0, 0.2587], ["Br", "18h", 0.133, 0.867, 0.5741]]}}, "values": {"formation_energy_eV_per_atom": -1.257, "energy_above_hull_meV_per_atom": 98, "cohesive_energy_eV_per_atom": 2.82, "band_gap_eV": 2.78, "gap_is_direct": false, "least_direct_gap_eV": 2.82, "density_g_per_cm3": 3.96, "volume_Å3_per_atom": 41.76, "magnetic_order": "none", "dimensions_of_bonding": 3, "is_polar": false, "nearest_neighbours_Å": {"Cd–Br": 2.82, "In–Br": 3.29, "Cs–Br": 3.52}, "neighbours": {"Cs": "6 Br (2 at 3.52 and 4 at 3.59 Å) [CsBr₆ octahedron, angles 68 to 112°]", "Cd": "6 Br at 2.82 Å [CdBr₆ octahedron]", "In": "6 Br (2 at 3.29 and 4 at 3.32 Å) [InBr₆ octahedron, angles 73 to 107°]", "Br1": "3 In at 3.29 Å and 3 Cs at 3.52 Å", "Br2": "1 Cd at 2.82 Å, 2 In at 3.32 Å and 2 Cs at 3.59 Å"}, "lowest_mixture_of_other_formulas": [{"formula": "CsCdBr3", "space_group": "P6_3/mmc", "share_of_atoms": 0.333, "formation_energy_eV_per_atom": -1.498, "structure_is_from": "the Materials Project"}, {"formula": "Cs3In2Br9", "space_group": "P6_3/mmc", "share_of_atoms": 0.311, "formation_energy_eV_per_atom": -1.537, "structure_is_from": "Alexandria"}, {"formula": "Cs3InBr6", "space_group": "P4_2/m", "share_of_atoms": 0.222, "formation_energy_eV_per_atom": -1.702, "structure_is_by_analogy": true}, {"formula": "In", "share_of_atoms": 0.133}], "energy_above_that_mixture_meV_per_atom": 98}, "notes_on_the_results": {"notes": ["Through its 6 Br, Cd shares edges with 6 In. Through its 6 Br, In shares edges with 2 Cd and 4 In. That count leaves out Cs.", "No moments survive from a start with parallel spins.", "The band gap is indirect, from the zone-boundary point k = (0, 0, 1.5) to Γ. The least direct gap lies at the zone-boundary point k = (0, 0, 1.5). Here k is in the reciprocal axes of the conventional cell."], "on_the_method": {"known_error": "On compounds with a large volume per atom in our tests, it missed measured formation enthalpies by 0.06 eV per atom and volumes by 1.7% on average. Its competing phases and elements may have used any of our builds. Put on one zero, their energies agreed within 0.13 meV per atom in nine of ten, but about one magnetic run in fifty ended in another state."}}, "run_times": {"relaxation_and_ground_state": ["The learned potential PET-MAD, first guess at the structure, which DFT may not use (15 atoms): 15 s on 4 vCPUs (AMD EPYC).", "r²SCAN+rVV10 single point (15 atoms, 16 k-points, spin-polarised): 19 s on 4 vCPUs (Intel Xeon).", "r²SCAN+rVV10 relaxation, 2 runs (15 atoms): 7 s (16 k-points, 6 steps) and 9 s (4×4×4 k-mesh, 2 steps) on 16 vCPUs (Intel Xeon).", "r²SCAN+rVV10 single point with band energies, 2 runs (15 atoms, 16 k-points): 9 s (bands at 26 k-points) and 14 s (bands at 27 k-points) on 16 vCPUs (Intel Xeon).", "Together these used 13 vCPU-minutes."]}}